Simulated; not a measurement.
{"formula": "CaMn3O5", "space_group": "P2_1/m", "property": "refractive index and optical absorption", "method": {"name": "r²SCAN+U by independent particles, moved to HSE06's gap, without excitons, local fields, phonons or spin–orbit coupling", "program": "dft", "known_error": "We have no test on magnets, and in our tests on 54 other crystals with direct gaps over 1.2 eV, it missed the refractive index measured below the gap by 3% on average."}, "notes": ["HSE06 can hold up moments and open a false gap in a compound that is really a metal, as many with one d electron or a mixed valence are.", "The onsets share the error of HSE06's gap. In our tests on 44 magnetic insulators of 3d metals, HSE06 missed the measured gap, mostly an edge of absorption, by 0.7 eV on average, and was usually too wide.", "The remaining notes are on the crystal's structure and ground state.", "In our tests on oxides, the gap in r²SCAN with a U missed measured ones by 0.5 eV on average, and was about as often too wide as too narrow.", "r²SCAN+U can choose the wrong magnetic order, or give one to a crystal that really has none.", "With a U, an order of the d orbitals can distort a crystal far more than it really does."], "caution": "Some of these results are doubtful; see the notes after them.", "structure": {"cell": {"a": 3.13, "b": 12.531, "c": 5.258, "beta": 106.34}, "sites": [["Ca", "2e", 0.4585, 0.25, 0.9389], ["Mn", "2a", 0, 0, 0], ["Mn", "4f", 0.2892, 0.6085, 0.5482], ["O", "2e", 0.8017, 0.25, 0.6025], ["O", "4f", 0.0547, 0.1342, 0.1735], ["O", "4f", 0.4336, 0.0464, 0.7313]], "relaxed_in": "r²SCAN+U (U = 1.7 eV on Mn)", "starting_structure": "a calculated one from the Open Quantum Materials Database"}, "values": {"refractive_index_at_long_wavelengths": 3.71, "electronic_permittivity": 13.8, "refractive_index_at_589_nm": 1.98, "refractive_index_at_589_nm_by_polarisation": {"along b": 1.24, "at 27° from c": 1.85, "at 43° from a": 2.64}, "birefringence_at_long_wavelengths": 2.572, "birefringence_at_589_nm": 1.396, "abbe_number": null, "onset_of_direct_absorption_at_1_per_μm_eV": 0.63, "onset_above_band_gap_eV": 0.01, "onset_of_direct_absorption_at_10_per_μm_eV": 0.66, "direct_absorption_at_589_nm_per_μm": 15, "efficiency_of_an_ideal_solar_cell_0.5_μm_thick_by_direct_absorption_percent": 20.2}, "ground_state": {"method": "r²SCAN+U", "program": "dft", "energy_above_hull_meV_per_atom": 33, "magnetic_order": "antiferromagnetic"}, "notes_on_the_results": {"notes": ["Every transition is moved up by 0.48 eV, which makes the least direct gap 0.63 eV, as in HSE06. That is also its band gap.", "The transition across r²SCAN+U's least direct gap is weak: its Kane energy 2|p|²/m is 0.29 eV, as a mean over polarisations. No transition at that point up to 3.0 eV higher has a mean Kane energy of 1 eV. But absorption is strong just above that gap, so the transition across the least direct gap doesn't describe the edge.", "Some polarisation reaches 1 per μm at 0.63 eV, and at 1.03 eV all of them do, a spread of 0.40 eV. The first polarisation lies along b and the last at 50° from a, 90° apart.", "Up to 8 eV, the mean ε₂, smoothed by 0.1 eV, has peaks of 17 at 0.8 eV, 3.7 at 1.9 eV and 5.6 at 2.7 eV.", "Light of 589 nm lies above the direct gap, so the index there is the real part of a complex one, which we haven't tested and which can change fast with the wavelength. The mean index rises by 0.4149 from 656 to 486 nm, for an Abbe number of 2.3, which doesn't count, since the crystal absorbs at or near those wavelengths.", "Sunlight (AM1.5G) offers 61.3 mA/cm² above the band gap of 0.63 eV, of which a film 500 nm thick on a mirror, with no reflection at its front, absorbs 61.2. With only the radiative loss of a perfect absorber with that gap, a film's efficiency would be 20.2%. That is as uncertain as the absorption near the edge.", "The shift exceeds the gap that it corrects, so the strength of the absorption near the edge is uncertain. Where that absorption is strong, the index is uncertain too, even at long wavelengths. In a magnet one shift for all transitions is crude, and those within an ion's own shell, which colour many such crystals, are missing.", "The remaining notes are on the crystal's structure and ground state.", "The crystal's relaxation began in space group Cmcm with 18 atoms in the primitive cell, and didn't keep that symmetry.", "Against the structure on which the magnetic orders were first compared, the lowest one's relaxation strains the crystal by up to 1.2% and shifts atoms by up to 0.22 Å."]}, "run_times": {"this_property": ["HSE06 single point with band energies, 4 runs (36 atoms, 18 k-points, spin-polarised): from 72 s (bands at 8 k-points) to 1.7 min (bands at 10 k-points) on 16 vCPUs (AMD EPYC), summing to 5.9 min.", "PBEsol+U single point, 2 runs (36 atoms, 10 k-points, spin-polarised): 16 s each on 4 vCPUs (AMD EPYC).", "PBEsol+U search for the lowest filling of the orbitals (36 atoms, 10 k-points, spin-polarised, light settings): 24 s on 4 vCPUs (AMD EPYC).", "r²SCAN+U single point with independent-particle optics (36 atoms, 240 k-points, 120-point k-mesh for the optics, 343 bands, k·p interpolation between the k-points, spin-polarised): 4.6 min on 16 vCPUs (AMD EPYC).", "r²SCAN+U single point with independent-particle optics (36 atoms, 240 k-points, 1 k-point for the optics, 121 empty bands, spin-polarised): 2.0 min on 16 vCPUs (AMD EPYC).", "Together these used 3.4 vCPU-hours."]}}